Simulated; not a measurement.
{"formula": "Ca4TcN5", "space_group": "I4", "property": "orbital make-up of the electronic states", "method": {"name": "r²SCAN, with Löwdin's projections of the states", "program": "our DFT code", "known_error": "In our tests on 61 crystals, our DFT code and VASP agreed within 0.05 eV on a centre and 1 point on a share nine times in ten, but another choice of orbitals often changes a share by 10 to 60% of itself, and typically moves a centre by 0.1 eV, or by 0.3 for an early metal's d and 0.7 for a metal's p."}, "notes": ["Our DFT code projects the states on free atoms' orbitals, made orthogonal by Löwdin's method, and our own script averages over energy, so counts and shares are approximate.", "A shell's centre is the mean energy of the middle 80% of its filled states, over all its element's atoms, and its marks are the means around their 10% and 90% points. Its count includes its share of the bonds, so a formally empty shell has one too.", "What a shell has below the lowest energy that is counted, as in the 2s bands of N, O and F, is left out, so its count can be short.", "Energies are from the valence-band top, and states are counted down to −12 eV. A shell may have gaps between its marks, so its centre is a mean and needn't be a level. Weight in a distant band can pull a mark far out, and the centre too.", "The shares of the highest filled and the lowest empty state are means over any states that are degenerate with them. Those within 0.3 eV can differ, since a flatter band nearby can outweigh that state.", "The rest of the states lies in shells that aren't named, such as most elements' outer s, or in no orbital, as between the atoms. Most metals' empty p shells aren't projected on, so their neighbours' counts and shares take in part of that weight.", "The empty d shell of Ca is projected on for the shares, and not for the counts.", "The d shell of Ca is wide enough to take in part of the neighbours' states, so its weight in the filled states can be too high.", "The remaining notes are on the crystal's structure and ground state.", "The gap in r²SCAN is typically 20 to 30% too narrow, by our tests."], "values": {"filled_shells": {"Tc 4d": {"electrons_per_atom": 4.6, "centre_eV": -4.21, "lower_mark_eV": -4.7, "upper_mark_eV": -3.0}, "N 2p": {"electrons_per_atom": 4.4, "centre_eV": -1.81, "lower_mark_eV": -4.4, "upper_mark_eV": -0.2}}, "shares_within_0.3_eV_of_the_valence_band_top_percent": {"N 2p": 83, "Ca 3d": 12, "Tc 4d": 1, "the rest": 3}, "shares_within_0.3_eV_of_the_conduction_band_bottom_percent": {"Tc 4d": 46, "N 2p": 35, "Ca 3d": 12, "the rest": 7}, "shares_of_the_highest_filled_state_percent": {"N 2p": 86, "Ca 3d": 7, "Tc 4d": 5, "the rest": 3}, "shares_of_the_lowest_empty_state_percent": {"Tc 4d": 50, "N 2p": 29, "Ca 3d": 14, "the rest": 7}}, "structure": {"cell": {"a": 7.4, "c": 5.04}, "sites": [["Ca", "8c", 0.1062, 0.3015, 0], ["Tc", "2a", 0, 0, 0.435], ["N", "2a", 0, 0, 0.0847], ["N", "8c", 0.0825, 0.2546, 0.5065]], "relaxed_in": "r²SCAN", "starting_structure": "a calculated one from the Alexandria database"}, "ground_state": {"method": "r²SCAN", "program": "our DFT code", "energy_above_hull_meV_per_atom": 1, "magnetic_order": "none"}, "run_times": {"this_property": ["Our DFT code, r²SCAN single point with density of states, 2 runs (10 atoms, 6×6×6 k-mesh, 13×13×13 k-mesh for the density of states): 19 to 26 s each on 16 vCPUs.", "Of these, the runs added for the analysis of the shells (methods run: r²SCAN) used 6.9 vCPU-minutes.", "Of these, the runs added for the analysis of the band edges (methods run: r²SCAN) used 5.1 vCPU-minutes.", "A calculation may also rest on runs that weren't added for it."]}}